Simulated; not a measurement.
{"formula": "NiPt(BO3)2", "space_group": "R-3", "property": "electric field gradients and quadrupole couplings", "method": {"name": "r²SCAN+U (U = 2.4 eV on Ni)", "program": "our DFT code", "known_error": "In our tests on 74 crystals, none a known magnet or with a U, 83 quadrupole couplings lay typically 10% from the measured ones, but small ones can be far off, and in four salts with nearly degenerate d orbitals Fe's Mössbauer splittings were mostly 1.6 to 3 times too large."}, "notes": ["The gradients are for atoms at rest. Vzz is the tensor's principal value of largest size. A coupling is the size of eQVzz/h, for the isotope's tabulated quadrupole moment Q (Stone, IAEA, INDC(NDS)-0833, 2021).", "Spin–orbit coupling is left out, which can move the gradients at and beside Pt. In our tests it moved some heavy elements' by next to nothing, and Bi's in Bi₂Se₃ by over half.", "The gradient at Ni is less sure than the known error says. In our repeats of gradients over 0.3 × 10²¹ V/m² that passed our other checks, our DFT code's and VASP's sizes differed by over a quarter at 17 of 48 sites of Ni and 12 of 44 of Ir, against 4% of all others.", "The gradients are those of the magnetic state, whose order, uneven filling of the orbitals or slight distortion can give a site a gradient or an asymmetry that the structure's symmetry forbids. Where it makes a site's atoms differ, the largest is given. An NQR line leaves out the hyperfine field of that order, which would split it.", "The remaining notes are on the crystal's structure and ground state.", "In our tests on oxides of divalent Mn or Ni, the gap in r²SCAN with a U was mostly too narrow, by up to 1.8 eV.", "r²SCAN+U can choose the wrong magnetic order, or give one to a crystal that really has none."], "caution": "Some of these results are doubtful; see the notes after them.", "values": {"sites": {"Ni": {"Vzz_1e21_V_per_m2": -0.52, "asymmetry": 0.0, "isotope": "61Ni", "quadrupole_coupling_size_MHz": 2.05, "highest_NQR_line_MHz": 1.03}, "Pt": {"Vzz_1e21_V_per_m2": null}, "B": {"Vzz_1e21_V_per_m2": 2.72, "asymmetry": 0.0, "Vzz_axis": "along c", "isotope": "11B", "quadrupole_coupling_size_MHz": 2.67, "highest_NQR_line_MHz": 1.34}, "O": {"Vzz_1e21_V_per_m2": -11.5, "asymmetry": 0.84, "isotope": "17O", "quadrupole_coupling_size_MHz": 7.12, "highest_NQR_line_MHz": 1.94}}}, "structure": {"cell": {"a": 4.649, "c": 14.558}, "sites": [["Ni", "3a", 0, 0, 0], ["Pt", "3b", 0, 0, 0.5], ["B", "6c", 0, 0, 0.2459], ["O", "18f", 0.0033, 0.2971, 0.2478]], "relaxed_in": "r²SCAN+U (U = 2.4 eV on Ni)", "starting_structure": "a guess, made by putting other elements into another crystal's structure, and relaxing or resizing it with learned potentials"}, "ground_state": {"method": "r²SCAN+U", "program": "our DFT code", "energy_above_hull_meV_per_atom": 0, "magnetic_order": "ferromagnetic", "kind_of_order_is_decided_in_this_method": false}, "notes_on_the_results": {"notes": ["In 10²¹ V/m², Vzz comes out as −2.32 (asymmetry 0.00) at Pt. That isn't given as a value, since it's what is left of large parts that cancel, on which our codes have disagreed.", "By Löwdin's projections, B's p orbital along the axis of Vzz holds 0.51 electrons, and the two across it 0.64 each on average. These counts move charge from anions to cations, so they compare only between sites with like neighbours, and to about 0.03 electron. In our tests an imbalance of under 0.2 electron followed the gradient poorly.", "Where the asymmetry is near 1, Vzz's sign and axis say little.", "The remaining notes are on the crystal's structure and ground state.", "The magnetic order is undecided, since the lowest states are too close to rank with confidence.", "The gap depends on the order: in r²SCAN+U and on the same k-points, another state, with opposed spins and no net moment, has a gap that is 0.05 eV wider."]}, "run_times": {"this_property": ["Our DFT code, r²SCAN+U single point with electric field gradients (10 atoms, 448 k-points, spin-polarised): 43 s on 4 vCPUs (AMD EPYC).", "Our DFT code, r²SCAN+U single point (10 atoms, 448 k-points, spin-polarised): 44 s on 4 vCPUs (AMD EPYC).", "Together these used 5.8 vCPU-minutes."]}}